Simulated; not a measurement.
{"material": "amorphous SiO₂/largely crystalline HfO₂ with an oxide layer of 50% La and 50% Ra", "family": "dipole layers between amorphous silica and largely crystalline hafnia", "design": {"dopant": "La", "codopant": "Ra", "share": 50}, "added_cations_1e14_per_cm2": {"La": 3.63, "Ra": 3.63}, "method": "Learned potentials made this structure. NEP89 quenched the two films, and PET-MAD relaxed them, and then, with every mass set to 25 u, melted the middle of the stack at 5000 K, held it at 3200 K for 4.5 ps, cooled it to 1400 K in 9 ps and then to 100 K, and relaxed it. r²SCAN at 500 eV (PAW, Γ point, dipole correction) then relaxed it for up to 12 steps, towards 0.12 eV/Å. Atoms tagged 0 stayed where the potentials put them, and those tagged 2 moved as one body. The undoped stacks' and crystalline oxides' values were calculated beforehand in the DFT code, with the same PAW files. A threshold shift is the vacuum step of a blank, which is the same stack with a layer of HfO₂, less this stack's.", "check_against_measurements": "This method missed its check: for six elements, differences between mean shifts were 0.32 V off, where 0.25 was allowed and predicting no change gives 0.44. That supports a large change's direction, and not its size. The other quantities are unchecked. No measured shift was compared for Ra.", "limits": "There is no silicon channel, gate metal or fixed charge, and the layer was put at the interface by hand. The potentials have no explicit long-range electrostatics. PET-MAD's energies favour large dipoles more than r²SCAN's do, so it probably exaggerates differences between layers. The slab's free faces can set its gap. The melt's height is fixed by an assumed volume for each oxide, which the added thickness mostly repeats.", "note": "This is one small glass. Its step scatters from glass to glass by 0.6 to 1.2 V, depending on the layer, so only the mean of many is a prediction. A state's shares are as the DFT code divides it among the atoms, and another division would give other shares.", "zero_of_the_shifts": "The blank only adds HfO₂ to HfO₂, which should shift nothing, yet its vacuum step lies 0.26 ± 0.05 V from that of the stack with no layer, for an unknown cause. So the zero of these shifts is unsure by about that much, and those from the blank were mostly more negative than the measured ones.", "threshold_shift_of_all_cells_V": {"mean": -1.103, "standard_error": 0.084, "cells": 127, "mean_from_the_stack_with_no_layer": -0.842}, "r2SCAN": {"vacuum_step_hafnia_less_silica_eV": -1.301, "slab_gap_eV": 3.866, "highest_filled_state_shares": {"O": 0.91, "Si": 0.01, "Hf": 0.02, "Ra": 0.02, "La": 0.04}, "lowest_empty_state_shares": {"O": 0.39, "Si": 0.0, "Hf": 0.61, "Ra": 0.0, "La": 0.0}, "threshold_shift_V": -0.095, "largest_force_left_eV_per_angstrom": 0.078, "dopants": {"La": {"effective_coordination_number": 4.88, "oxygen_bond_angstrom": 2.4, "share_of_its_oxygens_on_Si": 0.35, "share_of_its_oxygens_on_Hf": 0.59}, "Ra": {"effective_coordination_number": 5.86, "oxygen_bond_angstrom": 2.761, "share_of_its_oxygens_on_Si": 0.48, "share_of_its_oxygens_on_Hf": 0.48}}, "Si_O_Si_bridges": 44, "oxygens_on_one_Si": 8, "O_O_bonds": 0}, "structure_from_the_learned_potentials": {"cell_angstrom": [10.5, 10.5, 29.0], "elements": "O O Si O Si O O O O O Si Si O O O O O O O Si O O Si O O O O O Si O O O O Si O Si O Si O O Si O O O Si O O O Si O Si Si Si Si Si O O O O O O O O O Si Si Si Si O Si O Si O O O Hf O O O O O O O Hf Hf O O O O O Hf Hf O O O O O O Hf Hf O O Hf O Hf O O Hf Hf O Hf Hf O O Hf O Hf O O Hf O O O O O O Hf O Hf O O Hf O O O Hf O Hf Hf O O Hf Hf O Ra O O O Ra O O La O La O Ra O O La Ra La O", "tags": "111011001000011111000100110010101011101010011011010000000011000001111111212212121112222111212211112111111221122112221222212122221122111211222112111111111111111111", "positions_angstrom": [[2.369, 3.849, 11.814], [10.247, 4.634, 9.33], [1.875, 0.583, 9.312], [2.556, 7.418, 8.482], [3.268, 0.146, 12.066], [10.284, 0.467, 11.974], [2.048, 0.667, 7.655], [3.734, 3.728, 5.721], [1.289, 9.585, 9.628], [0.396, 8.59, 7.437], [4.088, 7.032, 8.132], [5.14, 9.681, 6.603], [4.251, 5.845, 7.044], [4.92, 0.059, 12.076], [8.078, 7.38, 13.017], [2.735, 1.03, 13.305], [0.284, 7.251, 9.781], [3.124, 6.335, 11.515], [7.866, 5.01, 7.332], [4.957, 4.532, 6.406], [5.914, 10.472, 7.804], [8.308, 10.468, 8.978], [1.022, 4.642, 8.295], [4.654, 8.32, 7.342], [6.252, 9.157, 10.021], [8.654, 6.156, 10.869], [7.579, 8.41, 7.633], [7.849, 2.363, 8.072], [0.98, 4.2, 12.563], [9.134, 9.117, 5.561], [2.758, 9.12, 12.397], [1.551, 3.405, 7.383], [6.935, 4.468, 9.642], [1.189, 8.236, 8.786], [8.043, 9.522, 14.618], [10.154, 5.863, 10.396], [6.202, 6.038, 11.659], [7.139, 3.821, 8.152], [4.513, 4.322, 10.506], [9.204, 5.132, 5.189], [3.029, 4.913, 10.782], [6.347, 9.361, 5.527], [3.873, 10.435, 5.93], [2.24, 4.954, 9.338], [7.76, 5.947, 12.231], [7.524, 7.031, 5.446], [6.547, 1.234, 10.357], [0.808, 1.716, 9.765], [2.306, 0.413, 6.071], [3.031, 0.639, 10.469], [7.704, 5.474, 5.784], [7.001, 9.549, 8.627], [0.225, 5.644, 5.577], [2.143, 3.384, 5.841], [7.676, 8.526, 6.008], [5.615, 3.677, 7.623], [6.231, 4.824, 5.377], [2.024, 1.841, 5.338], [5.088, 6.584, 9.335], [8.886, 2.166, 10.465], [0.423, 7.21, 5.121], [0.58, 5.734, 7.171], [1.295, 9.807, 5.406], [1.266, 4.502, 5.012], [0.193, 8.676, 5.846], [5.708, 5.363, 10.234], [10.323, 1.765, 11.068], [7.894, 1.465, 9.447], [0.418, 5.567, 11.815], [7.301, 8.749, 13.422], [0.001, 2.991, 12.129], [6.214, 10.352, 11.156], [9.236, 7.019, 22.153], [3.987, 5.672, 20.268], [7.487, 9.772, 23.926], [5.739, 8.483, 23.547], [3.998, 0.558, 20.33], [2.241, 4.499, 21.963], [3.962, 1.966, 16.385], [3.99, 2.089, 23.985], [7.531, 10.036, 17.098], [6.041, 2.663, 18.78], [5.38, 0.231, 18.119], [9.243, 3.24, 23.551], [0.488, 0.655, 22.452], [5.744, 4.491, 21.966], [0.492, 2.089, 23.98], [2.308, 3.061, 18.179], [0.483, 0.492, 20.313], [6.277, 7.983, 19.067], [9.237, 8.484, 23.545], [9.437, 9.682, 19.814], [3.984, 9.773, 23.921], [7.488, 7.332, 23.973], [7.505, 5.3, 20.228], [2.267, 0.464, 18.227], [3.808, 8.593, 19.634], [1.953, 5.667, 18.098], [7.488, 5.9, 22.447], [9.141, 9.006, 16.363], [9.772, 0.062, 18.01], [0.601, 3.167, 19.944], [5.573, 9.624, 19.823], [3.93, 3.204, 19.982], [2.292, 9.793, 19.896], [3.986, 7.334, 23.972], [3.988, 4.529, 23.918], [2.273, 4.428, 19.778], [0.549, 1.78, 18.372], [0.484, 9.775, 23.917], [3.987, 5.902, 22.447], [7.532, 6.652, 18.336], [8.992, 2.575, 18.701], [7.492, 2.087, 23.988], [3.989, 0.655, 22.459], [0.49, 4.53, 23.914], [7.475, 1.36, 18.042], [5.742, 9.742, 21.968], [2.239, 7.022, 22.149], [5.743, 3.238, 23.553], [2.241, 1.77, 22.164], [7.362, 9.864, 12.215], [5.738, 7.016, 22.156], [8.982, 7.922, 19.043], [2.236, 9.745, 21.963], [9.241, 4.494, 21.963], [2.241, 3.241, 23.549], [5.742, 1.766, 22.171], [4.023, 1.802, 18.461], [3.788, 9.172, 15.624], [9.239, 1.77, 22.167], [7.49, 0.652, 22.46], [0.445, 5.662, 20.32], [7.841, 7.286, 16.506], [1.032, 4.291, 14.143], [2.237, 8.486, 23.542], [0.829, 8.467, 19.623], [5.571, 4.423, 19.827], [0.488, 5.904, 22.441], [7.493, 4.528, 23.921], [9.232, 9.745, 21.966], [9.382, 4.244, 19.867], [0.313, 6.854, 18.487], [0.489, 7.334, 23.969], [9.374, 1.767, 14.377], [0.009, 9.916, 15.108], [5.923, 5.378, 18.045], [7.947, 4.733, 13.212], [0.235, 8.632, 12.519], [0.229, 7.783, 16.78], [5.829, 8.417, 13.931], [2.42, 3.962, 15.971], [9.313, 5.417, 18.232], [5.729, 10.438, 15.635], [7.224, 2.02, 16.172], [6.562, 4.595, 15.447], [3.985, 5.564, 15.166], [0.65, 2.119, 16.392], [2.139, 0.239, 15.485], [4.016, 7.255, 17.44], [3.93, 7.264, 13.404], [7.554, 0.143, 20.061]]}, "structure_after_r2SCAN": {"cell_angstrom": [10.5, 10.5, 29.0], "elements": "O O Si O Si O O O O O Si Si O O O O O O O Si O O Si O O O O O Si O O O O Si O Si O Si O O Si O O O Si O O O Si O Si Si Si Si Si O O O O O O O O O Si Si Si Si O Si O Si O O O Hf O O O O O O O Hf Hf O O O O O Hf Hf O O O O O O Hf Hf O O Hf O Hf O O Hf Hf O Hf Hf O O Hf O Hf O O Hf O O O O O O Hf O Hf O O Hf O O O Hf O Hf Hf O O Hf Hf O Ra O O O Ra O O La O La O Ra O O La Ra La O", "tags": "111011001000011111000100110010101011101010011011010000000011000001111111212212121112222111212211112111111221122112221222212122221122111211222112111111111111111111", "positions_angstrom": [[2.416, 4.126, 11.924], [10.238, 4.64, 9.306], [1.905, 0.599, 9.302], [2.556, 7.418, 8.482], [3.346, 0.35, 12.039], [10.475, 0.64, 11.958], [2.048, 0.667, 7.655], [3.734, 3.728, 5.721], [1.344, 9.59, 9.627], [0.396, 8.59, 7.437], [4.088, 7.032, 8.132], [5.14, 9.681, 6.603], [4.251, 5.845, 7.044], [4.975, 0.021, 12.029], [8.205, 7.437, 12.857], [3.034, 1.435, 13.173], [0.229, 7.286, 9.705], [3.142, 6.568, 11.348], [7.866, 5.01, 7.332], [4.957, 4.532, 6.406], [5.914, 10.472, 7.804], [8.312, 10.46, 8.975], [1.022, 4.642, 8.295], [4.654, 8.32, 7.342], [6.244, 9.147, 10.001], [8.593, 6.165, 10.722], [7.579, 8.41, 7.633], [7.849, 2.363, 8.072], [0.941, 4.396, 12.508], [9.134, 9.117, 5.561], [2.72, 9.435, 12.568], [1.551, 3.405, 7.383], [6.915, 4.449, 9.642], [1.189, 8.236, 8.786], [8.326, 9.616, 14.41], [10.109, 5.91, 10.319], [6.223, 6.104, 11.631], [7.139, 3.821, 8.152], [4.496, 4.414, 10.525], [9.204, 5.132, 5.189], [3.036, 5.08, 10.775], [6.347, 9.361, 5.527], [3.873, 10.435, 5.93], [2.232, 4.967, 9.339], [7.803, 6.0, 12.148], [7.524, 7.031, 5.446], [6.556, 1.251, 10.318], [0.859, 1.771, 9.678], [2.306, 0.413, 6.071], [3.089, 0.707, 10.421], [7.704, 5.474, 5.784], [7.001, 9.549, 8.627], [0.225, 5.644, 5.577], [2.143, 3.384, 5.841], [7.676, 8.526, 6.008], [5.615, 3.677, 7.623], [6.231, 4.824, 5.377], [2.024, 1.841, 5.338], [5.141, 6.604, 9.289], [8.924, 2.166, 10.425], [0.423, 7.21, 5.121], [0.58, 5.734, 7.171], [1.295, 9.807, 5.406], [1.266, 4.502, 5.012], [0.193, 8.676, 5.846], [5.725, 5.397, 10.227], [10.401, 1.875, 10.994], [7.919, 1.466, 9.436], [0.381, 5.741, 11.748], [7.482, 8.805, 13.326], [0.058, 3.19, 11.925], [6.266, 10.36, 11.112], [9.598, 7.25, 21.848], [4.349, 5.911, 19.965], [7.848, 10.002, 23.621], [6.101, 8.713, 23.242], [4.337, 0.789, 20.051], [2.603, 4.73, 21.658], [4.374, 2.352, 16.139], [4.352, 2.32, 23.68], [7.835, 10.208, 16.908], [6.396, 2.879, 18.553], [5.715, 0.475, 17.861], [9.604, 3.471, 23.246], [0.85, 0.886, 22.147], [6.106, 4.721, 21.661], [0.854, 2.32, 23.675], [2.61, 3.291, 17.921], [0.841, 0.727, 20.029], [6.654, 8.187, 18.772], [9.599, 8.714, 23.24], [9.8, 9.889, 19.524], [4.346, 10.004, 23.616], [7.85, 7.562, 23.668], [7.863, 5.544, 19.943], [2.607, 0.707, 17.938], [4.157, 8.83, 19.322], [2.284, 5.885, 17.808], [7.85, 6.13, 22.142], [9.449, 9.211, 16.157], [10.083, 0.313, 17.766], [0.943, 3.421, 19.692], [5.926, 9.816, 19.515], [4.272, 3.462, 19.67], [2.658, 10.026, 19.589], [4.347, 7.564, 23.668], [4.35, 4.759, 23.614], [2.615, 4.677, 19.478], [0.878, 2.016, 18.135], [0.846, 10.005, 23.612], [4.348, 6.133, 22.142], [7.894, 6.843, 17.985], [9.327, 2.81, 18.451], [7.854, 2.318, 23.683], [4.351, 0.886, 22.154], [0.852, 4.76, 23.609], [7.807, 1.552, 17.818], [6.104, 9.972, 21.663], [2.601, 7.252, 21.844], [6.104, 3.468, 23.248], [2.603, 2.0, 21.86], [7.467, 9.911, 12.103], [6.1, 7.246, 21.851], [9.331, 8.179, 18.657], [2.598, 9.976, 21.658], [9.602, 4.725, 21.658], [2.603, 3.472, 23.244], [6.103, 1.997, 21.866], [4.359, 2.064, 18.157], [4.056, 9.47, 15.484], [9.601, 2.0, 21.862], [7.852, 0.883, 22.155], [0.799, 5.914, 20.036], [8.223, 7.485, 16.201], [0.864, 4.456, 14.086], [2.599, 8.716, 23.237], [1.163, 8.71, 19.358], [5.935, 4.657, 19.515], [0.849, 6.135, 22.136], [7.855, 4.758, 23.616], [9.594, 9.975, 21.661], [9.728, 4.486, 19.567], [0.67, 7.099, 18.191], [0.851, 7.564, 23.664], [9.557, 2.054, 14.234], [0.242, 10.153, 14.91], [6.298, 5.552, 17.715], [8.021, 4.777, 13.108], [0.229, 8.714, 12.418], [0.623, 8.028, 16.506], [6.03, 8.5, 13.883], [2.528, 4.195, 15.701], [9.692, 5.65, 17.941], [6.017, 10.621, 15.443], [7.471, 2.154, 15.968], [6.419, 4.468, 15.192], [3.978, 5.838, 14.85], [0.944, 2.33, 16.17], [2.34, 0.411, 15.215], [4.38, 7.421, 17.153], [4.048, 7.529, 13.23], [7.904, 0.367, 19.813]]}, "run_times": ["melt and quench of 2 cells with the learned potential PET-MAD, 64 runs (162 atoms): 2,928 to 5,736 s each on 4 vCPUs (AMD EPYC, Intel Xeon).", "r²SCAN relaxation, 128 runs (162 atoms): 255 to 2,929 s each on 16 vCPUs (AMD EPYC, Intel Xeon).", "HSE06 single point, 4 runs (162 atoms): 498 to 577 s each on 16 vCPUs (AMD EPYC)."]}